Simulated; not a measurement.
{"formula": "GdTiGe", "space_group": "I4/mmm", "property": "electric field gradients and quadrupole couplings", "method": {"name": "r²SCAN", "program": "dft", "known_error": "In our tests on 74 crystals, none a known magnet or with a U, 83 quadrupole couplings lay typically 10% from the measured ones, but small ones can be far off, and in four salts with nearly degenerate d orbitals Fe's Mössbauer splittings were mostly 1.6 to 3 times too large."}, "notes": ["The gradients are for atoms at rest. Vzz is the tensor's principal value of largest size. A coupling is the size of eQVzz/h, for the isotope's tabulated quadrupole moment Q (Stone, IAEA, INDC(NDS)-0833, 2021).", "Spin–orbit coupling is left out, which can move the gradients at and beside Gd. In our tests it moved some heavy elements' by next to nothing, and Bi's in Bi₂Se₃ by over half.", "The gradient at Gd is less sure than the known error says: in our tests on three metals, Gd's was 0.4 to 1.6 times the measured one.", "The gradients are those of the magnetic state, whose order, uneven filling of the orbitals or slight distortion can give a site a gradient or an asymmetry that the structure's symmetry forbids. Where it makes a site's atoms differ, the largest is given. An NQR line leaves out the hyperfine field of that order, which would split it.", "The remaining notes are on the crystal's structure and ground state.", "r²SCAN can give a metal moments that are too large, or that the real one lacks, and can choose the wrong order."], "caution": "Some of these results are doubtful; see the notes after them.", "structure": {"cell": {"a": 4.073, "c": 15.552}, "sites": [["Gd", "4e", 0, 0, 0.1753], ["Ti", "4c", 0, 0.5, 0], ["Ge", "4e", 0, 0, 0.38]], "relaxed_in": "r²SCAN", "starting_structure": "a measured one from the Crystallography Open Database"}, "values": {"sites": {"Gd": {"Vzz_1e21_V_per_m2": -1.85, "asymmetry": 0.0, "isotope": "155Gd", "quadrupole_coupling_size_MHz": 56.9, "highest_NQR_line_MHz": 28.5}, "Ti": {"Vzz_1e21_V_per_m2": 0.67, "asymmetry": 0.27, "Vzz_axis": "at right angles to c", "isotope": "49Ti", "quadrupole_coupling_size_MHz": 4.02, "highest_NQR_line_MHz": 0.855}, "Ge": {"Vzz_1e21_V_per_m2": 0.41, "asymmetry": 0.0, "isotope": "73Ge", "quadrupole_coupling_size_MHz": 1.94, "highest_NQR_line_MHz": 0.324}}}, "ground_state": {"method": "r²SCAN", "program": "dft", "energy_above_hull_meV_per_atom": 0, "magnetic_order": "ferromagnetic"}, "notes_on_the_results": {"notes": ["At Gd and Ge, a coarser mesh of k-points may change the gradient by up to a quarter, or by 0.04 × 10²¹ V/m² where it is small."]}, "run_times": {"this_property": ["r²SCAN single point with electric field gradients, 2 runs (6 atoms, spin-polarised): 33 s (1,600 k-points) and 58 s (3,087 k-points) on 16 vCPUs (AMD EPYC)."]}}